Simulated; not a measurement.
{"formula": "Ca2ScIn3", "space_group": "Cmmm", "property": "Bader charges", "method": {"name": "r²SCAN, with Bader's analysis of the density", "program": "our DFT code", "known_error": "In our tests on over 100 crystals, our DFT code's and VASP's mean charges of an element differed by 0.01 e in the median, and by about 0.3 e at most, in perchlorates, where our DFT code's match a calculation with all the electrons."}, "notes": ["Sites are numbered by element in the order of the structure's list, and are given only where an element's atoms differ by 0.05 e or more.", "A Bader charge is not an oxidation state: in a salt it's usually smaller, and in an alloy it also counts how the atoms share the space.", "Our own script averages the atoms' charges, and gives any maximum of the density on a bond between two like atoms of a non-metal or metalloid to those atoms.", "Electrons between the atoms, as in an electride, count as an atom's unless the density has a maximum there."], "structure": {"cell": {"a": 5.257, "b": 15.788, "c": 7.532}, "sites": [["Ca", "2a", 0, 0, 0], ["Ca", "2d", 0, 0, 0.5], ["Ca", "4i", 0, 0.337, 0], ["Sc", "4j", 0, 0.3344, 0.5], ["In", "4l", 0, 0.5, 0.2675], ["In", "8n", 0, 0.1719, 0.2686]], "relaxed_in": "r²SCAN", "starting_structure": "a calculated one from the Alexandria database"}, "values": {"mean_charges_e": {"Ca": 1.3, "Sc": 1.38, "In": -1.32}, "charges_of_unlike_sites_e": {"In1": -1.39, "In2": -1.29}, "mean_basin_volumes_Å3": {"Ca": 15.1, "Sc": 14.3, "In": 37.3}}, "ground_state": {"method": "r²SCAN", "program": "our DFT code", "energy_above_hull_meV_per_atom": 38, "magnetic_order": "none"}, "run_times": {"this_property": ["Our DFT code, r²SCAN single point with Bader charges (12 atoms, 320 k-points): 12 s on 16 vCPUs (AMD EPYC)."]}}